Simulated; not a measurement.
{"material": "amorphous SiO₂/largely crystalline HfO₂ with an oxide layer of 50% Al and 50% Ca", "family": "dipole layers between amorphous silica and largely crystalline hafnia", "design": {"dopant": "Ca", "codopant": "Al", "share": 50}, "added_cations_1e14_per_cm2": {"Al": 3.63, "Ca": 3.63}, "method": "Learned potentials made this structure. NEP89 quenched the two films, and PET-MAD relaxed them, and then, with every mass set to 25 u, melted the middle of the stack at 5000 K, held it at 3200 K for 4.5 ps, cooled it to 1400 K in 9 ps and then to 100 K, and relaxed it. r²SCAN at 500 eV (PAW, Γ point, dipole correction) then relaxed it for up to 12 steps, towards 0.12 eV/Å. Atoms tagged 0 stayed where the potentials put them, and those tagged 2 moved as one body. The undoped stacks' and crystalline oxides' values were calculated beforehand in the DFT code, with the same PAW files. A threshold shift is the vacuum step of a blank, which is the same stack with a layer of HfO₂, less this stack's.", "check_against_measurements": "This method missed its check: for six elements, differences between mean shifts were 0.32 V off, where 0.25 was allowed and predicting no change gives 0.44. That supports a large change's direction, and not its size. The other quantities are unchecked. Measured with Al alone, in other stacks: +40 mV for each 10¹⁴/cm² (Suarez-Segovia et al., IEEE Electron Device Letters), and +0.12 V for 0.56 nm of its oxide (Zheng et al., IEEE Transactions on Electron Devices, 2022). No measured shift was compared for Ca.", "limits": "There is no silicon channel, gate metal or fixed charge, and the layer was put at the interface by hand. The potentials have no explicit long-range electrostatics. PET-MAD's energies favour large dipoles more than r²SCAN's do, so it probably exaggerates differences between layers. The slab's free faces can set its gap. The melt's height is fixed by an assumed volume for each oxide, which the added thickness mostly repeats.", "note": "This is one small glass. Its step scatters from glass to glass by 0.6 to 1.2 V, depending on the layer, so only the mean of many is a prediction. A state's shares are as the DFT code divides it among the atoms, and another division would give other shares.", "zero_of_the_shifts": "The blank only adds HfO₂ to HfO₂, which should shift nothing, yet its vacuum step lies 0.26 ± 0.05 V from that of the stack with no layer, for an unknown cause. So the zero of these shifts is unsure by about that much, and those from the blank were mostly more negative than the measured ones.", "threshold_shift_of_all_cells_V": {"mean": -0.407, "standard_error": 0.08, "cells": 128, "mean_from_the_stack_with_no_layer": -0.143}, "r2SCAN": {"vacuum_step_hafnia_less_silica_eV": -1.212, "slab_gap_eV": 4.353, "highest_filled_state_shares": {"O": 0.95, "Si": 0.02, "Hf": 0.02, "Ca": 0.0, "Al": 0.0}, "lowest_empty_state_shares": {"O": 0.4, "Si": 0.0, "Hf": 0.6, "Ca": 0.0, "Al": 0.0}, "threshold_shift_V": 0.416, "largest_force_left_eV_per_angstrom": 0.082, "dopants": {"Al": {"effective_coordination_number": 4.45, "oxygen_bond_angstrom": 1.847, "share_of_its_oxygens_on_Si": 0.25, "share_of_its_oxygens_on_Hf": 0.75}, "Ca": {"effective_coordination_number": 4.15, "oxygen_bond_angstrom": 2.321, "share_of_its_oxygens_on_Si": 0.47, "share_of_its_oxygens_on_Hf": 0.73}}, "Si_O_Si_bridges": 40, "oxygens_on_one_Si": 16, "O_O_bonds": 0}, "structure_from_the_learned_potentials": {"cell_angstrom": [10.5, 10.5, 28.0], "elements": "O Si O O Si O O O Si O O O Si Si O O Si O O Si Si Si O O O O O O O Si Si O O Si O Si Si O Si O O O O O O O Si O O Si O Si O Si O Si O O O Si O O O Si O O Si Si O O O O O O Hf O O Hf O Hf O Hf O O Hf O O O O O O Hf O O Hf Hf O O Hf O Hf O O O O O O Hf Hf Hf O Hf O Hf Hf O Hf O O O O Hf O O O Hf Hf O O Hf O O O Hf O O Hf O O O Hf O O O Ca Ca Al Al Al O O O Ca O O O O Al O O O Ca", "tags": "111010011110011110000000011011011100110100001000111110100110100100001011222122221211212122112121111122112111112221121122112212211222121112221221111111111111111111", "positions_angstrom": [[8.608, 5.837, 14.418], [5.352, 9.274, 15.876], [5.895, 6.059, 9.028], [5.727, 4.44, 7.184], [5.994, 8.391, 10.788], [9.86, 3.636, 5.784], [4.069, 10.345, 7.523], [9.534, 9.154, 10.339], [0.36, 3.492, 10.914], [6.959, 3.927, 9.617], [9.171, 8.718, 14.761], [3.89, 1.062, 5.18], [5.192, 7.603, 5.968], [6.093, 1.073, 10.756], [1.006, 4.644, 9.92], [3.127, 5.976, 9.171], [1.488, 6.052, 9.232], [2.062, 2.992, 5.533], [9.553, 6.292, 5.942], [6.739, 4.906, 8.342], [4.602, 10.347, 5.978], [10.162, 10.208, 6.41], [0.714, 2.523, 7.72], [4.682, 3.587, 5.096], [3.867, 2.398, 7.439], [9.168, 9.98, 17.003], [5.169, 1.646, 11.932], [0.279, 1.008, 5.613], [8.839, 2.236, 8.769], [8.473, 8.601, 9.256], [3.622, 2.554, 5.819], [0.955, 7.256, 10.169], [2.248, 1.248, 12.288], [8.202, 9.574, 15.729], [6.201, 0.14, 6.145], [4.479, 6.776, 8.812], [0.496, 8.646, 10.926], [0.463, 1.986, 10.188], [4.22, 1.172, 8.465], [3.229, 1.001, 9.745], [7.399, 4.626, 5.208], [4.439, 8.884, 5.27], [8.222, 4.952, 7.655], [5.248, 6.187, 5.174], [5.648, 1.399, 9.199], [1.017, 6.368, 7.65], [5.783, 4.693, 5.592], [9.318, 7.638, 8.278], [0.569, 8.544, 12.504], [1.544, 5.353, 15.716], [5.915, 7.677, 12.214], [2.625, 0.222, 11.052], [1.665, 10.469, 17.259], [8.778, 4.847, 6.109], [6.252, 9.976, 10.876], [7.301, 9.563, 6.648], [8.658, 9.953, 5.869], [0.847, 3.407, 12.426], [7.395, 7.784, 10.148], [10.303, 7.266, 7.034], [7.546, 1.767, 10.982], [10.142, 0.188, 7.964], [4.367, 7.405, 7.339], [8.155, 2.929, 10.056], [7.586, 9.566, 8.25], [0.325, 8.695, 6.38], [10.347, 1.604, 8.732], [0.586, 2.57, 6.105], [9.221, 3.812, 10.924], [6.732, 8.081, 6.245], [1.484, 9.82, 10.385], [4.69, 8.019, 9.868], [8.716, 9.474, 20.889], [5.216, 6.751, 21.089], [1.717, 8.225, 22.474], [6.889, 10.427, 19.183], [3.458, 1.829, 22.898], [10.463, 0.389, 21.368], [5.209, 4.222, 20.892], [10.463, 5.638, 21.375], [3.077, 3.004, 18.832], [5.218, 8.224, 22.479], [3.635, 5.531, 19.159], [6.884, 8.586, 16.146], [6.964, 0.387, 21.376], [1.918, 7.588, 17.851], [6.962, 1.827, 22.903], [6.948, 5.229, 19.221], [10.466, 9.52, 22.842], [1.714, 6.75, 21.086], [0.877, 6.762, 15.213], [8.63, 3.608, 18.798], [1.713, 1.501, 21.082], [6.721, 2.739, 18.661], [8.71, 2.974, 22.479], [1.526, 9.308, 18.854], [4.73, 8.136, 18.462], [5.434, 5.394, 17.09], [6.71, 1.78, 16.737], [3.18, 5.471, 15.671], [1.71, 2.973, 22.476], [6.969, 9.52, 22.852], [0.004, 5.349, 19.32], [1.771, 2.404, 16.613], [3.466, 7.081, 22.898], [3.546, 0.09, 19.173], [1.279, 5.177, 17.343], [5.056, 4.027, 18.736], [4.872, 4.192, 15.131], [3.752, 6.797, 17.501], [10.463, 1.826, 22.899], [3.464, 5.638, 21.373], [8.715, 6.751, 21.088], [3.233, 1.456, 17.47], [0.081, 1.357, 17.126], [8.713, 1.504, 21.086], [1.608, 2.401, 14.092], [4.783, 2.715, 16.982], [3.468, 9.523, 22.85], [10.467, 7.078, 22.903], [8.671, 2.156, 17.182], [8.688, 9.266, 18.866], [5.221, 9.471, 20.893], [5.214, 1.5, 21.089], [8.497, 4.704, 17.214], [8.717, 8.224, 22.476], [6.963, 5.636, 21.377], [10.384, 8.106, 19.089], [0.1, 2.85, 18.659], [3.463, 0.387, 21.372], [6.954, 4.269, 22.853], [1.72, 9.472, 20.889], [2.602, 0.582, 14.726], [5.21, 2.975, 22.478], [10.479, 1.446, 15.013], [10.438, 0.166, 19.204], [4.095, 0.735, 13.366], [8.705, 4.223, 20.895], [6.968, 7.077, 22.904], [1.711, 4.222, 20.892], [7.359, 6.327, 17.518], [10.456, 4.269, 22.849], [3.459, 4.272, 22.85], [7.451, 0.443, 15.373], [8.992, 3.723, 15.145], [7.253, 5.978, 12.67], [9.617, 7.01, 15.172], [0.272, 6.634, 18.072], [5.222, 9.709, 19.012], [9.349, 7.018, 16.953], [5.407, 5.51, 13.86], [6.678, 3.171, 15.328], [4.251, 7.548, 13.566], [0.855, 4.156, 14.913], [3.637, 9.785, 11.988], [7.49, 7.759, 18.795], [4.326, 8.016, 15.878], [1.445, 4.033, 18.938], [5.172, 9.835, 14.375], [3.685, 2.878, 14.187], [5.151, 0.001, 17.012], [0.79, 9.697, 14.312]]}, "structure_after_r2SCAN": {"cell_angstrom": [10.5, 10.5, 28.0], "elements": "O Si O O Si O O O Si O O O Si Si O O Si O O Si Si Si O O O O O O O Si Si O O Si O Si Si O Si O O O O O O O Si O O Si O Si O Si O Si O O O Si O O O Si O O Si Si O O O O O O Hf O O Hf O Hf O Hf O O Hf O O O O O O Hf O O Hf Hf O O Hf O Hf O O O O O O Hf Hf Hf O Hf O Hf Hf O Hf O O O O Hf O O O Hf Hf O O Hf O O O Hf O O Hf O O O Hf O O O Ca Ca Al Al Al O O O Ca O O O O Al O O O Ca", "tags": "111010011110011110000000011011011100110100001000111110100110100100001011222122221211212122112121111122112111112221121122112212211222121112221221111111111111111111", "positions_angstrom": [[8.226, 5.781, 13.859], [5.035, 9.114, 15.383], [5.87, 6.022, 9.07], [5.727, 4.44, 7.184], [5.966, 8.456, 10.745], [9.86, 3.636, 5.784], [4.069, 10.345, 7.523], [9.512, 9.058, 10.399], [0.399, 3.504, 10.795], [6.987, 3.96, 9.644], [8.872, 8.678, 14.214], [3.89, 1.062, 5.18], [5.192, 7.603, 5.968], [6.116, 1.099, 10.746], [1.008, 4.583, 9.738], [3.138, 5.974, 9.191], [1.5, 6.023, 9.184], [2.062, 2.992, 5.533], [9.553, 6.292, 5.942], [6.739, 4.906, 8.342], [4.602, 10.347, 5.978], [10.162, 10.208, 6.41], [0.714, 2.523, 7.72], [4.682, 3.587, 5.096], [3.867, 2.398, 7.439], [8.786, 9.929, 16.464], [5.166, 1.71, 11.871], [0.279, 1.008, 5.613], [8.836, 2.241, 8.747], [8.46, 8.584, 9.26], [3.622, 2.554, 5.819], [0.938, 7.159, 10.172], [2.002, 1.027, 12.203], [7.865, 9.524, 15.155], [6.201, 0.14, 6.145], [4.479, 6.776, 8.812], [0.533, 8.596, 10.846], [0.449, 1.95, 10.181], [4.22, 1.172, 8.465], [3.125, 1.09, 9.659], [7.399, 4.626, 5.208], [4.439, 8.884, 5.27], [8.222, 4.952, 7.655], [5.248, 6.187, 5.174], [5.64, 1.398, 9.199], [1.017, 6.368, 7.65], [5.783, 4.693, 5.592], [9.318, 7.638, 8.278], [0.88, 8.546, 12.391], [1.121, 5.281, 15.241], [5.787, 7.715, 12.133], [2.481, 0.182, 10.851], [1.178, 10.326, 16.653], [8.778, 4.847, 6.109], [6.328, 10.012, 10.852], [7.301, 9.563, 6.648], [8.658, 9.953, 5.869], [1.029, 3.492, 12.226], [7.345, 7.772, 10.115], [10.303, 7.266, 7.034], [7.566, 1.801, 10.986], [10.142, 0.188, 7.964], [4.367, 7.405, 7.339], [8.182, 2.938, 10.041], [7.586, 9.566, 8.25], [0.325, 8.695, 6.38], [10.347, 1.604, 8.732], [0.586, 2.57, 6.105], [9.266, 3.81, 10.884], [6.732, 8.081, 6.245], [1.42, 9.747, 10.102], [4.685, 8.07, 9.794], [8.299, 9.425, 20.306], [4.799, 6.703, 20.505], [1.3, 8.177, 21.891], [6.488, 10.384, 18.612], [3.041, 1.781, 22.314], [10.046, 0.34, 20.784], [4.792, 4.173, 20.308], [10.046, 5.589, 20.791], [2.726, 2.941, 18.272], [4.801, 8.176, 21.895], [3.228, 5.457, 18.603], [6.584, 8.477, 15.604], [6.547, 0.339, 20.792], [1.504, 7.542, 17.278], [6.545, 1.778, 22.32], [6.573, 5.202, 18.656], [10.049, 9.472, 22.258], [1.297, 6.702, 20.503], [0.461, 6.682, 14.736], [8.262, 3.645, 18.228], [1.296, 1.453, 20.499], [6.363, 2.717, 18.112], [8.293, 2.925, 21.896], [1.124, 9.238, 18.29], [4.317, 8.028, 17.907], [5.013, 5.3, 16.531], [6.354, 1.7, 16.239], [2.751, 5.368, 15.132], [1.294, 2.924, 21.892], [6.552, 9.472, 22.268], [-0.53, 5.303, 18.74], [1.365, 2.371, 16.17], [3.049, 7.032, 22.314], [3.126, -0.012, 18.554], [0.937, 5.143, 16.884], [4.613, 3.884, 18.185], [4.541, 4.187, 14.632], [3.324, 6.693, 16.961], [10.046, 1.778, 22.316], [3.047, 5.589, 20.79], [8.298, 6.703, 20.504], [2.872, 1.24, 16.758], [-0.341, 1.301, 16.698], [8.296, 1.456, 20.502], [1.345, 2.344, 13.901], [4.426, 2.548, 16.463], [3.051, 9.475, 22.266], [10.05, 7.03, 22.319], [8.313, 2.151, 16.615], [8.269, 9.178, 18.298], [4.804, 9.423, 20.31], [4.797, 1.452, 20.506], [8.055, 4.689, 16.606], [8.3, 8.176, 21.892], [6.546, 5.588, 20.793], [9.982, 8.054, 18.559], [-0.289, 2.814, 18.166], [3.046, 0.339, 20.789], [6.537, 4.221, 22.269], [1.303, 9.424, 20.305], [2.644, 0.617, 14.744], [4.793, 2.927, 21.894], [10.253, 1.222, 14.555], [10.043, 0.129, 18.628], [3.923, 0.768, 13.112], [8.288, 4.175, 20.311], [6.551, 7.029, 22.32], [1.294, 4.174, 20.309], [6.916, 6.289, 16.971], [10.039, 4.221, 22.265], [3.042, 4.224, 22.266], [7.114, 0.397, 14.837], [8.538, 3.668, 14.591], [6.868, 5.823, 12.13], [9.208, 6.956, 14.642], [-0.155, 6.588, 17.539], [4.829, 9.616, 18.419], [8.933, 6.994, 16.423], [4.979, 5.414, 13.262], [6.296, 3.102, 14.825], [3.801, 7.523, 12.98], [0.346, 4.057, 14.565], [3.611, 9.823, 11.661], [7.042, 7.72, 18.26], [3.984, 7.878, 15.322], [1.123, 3.917, 18.368], [4.91, 9.752, 13.93], [3.388, 2.817, 13.792], [4.836, -0.185, 16.531], [0.666, 9.57, 14.298]]}, "run_times": ["melt and quench of 2 cells with the learned potential PET-MAD, 64 runs (162 atoms): 1,917 to 4,628 s each on 4 vCPUs (AMD EPYC, Intel Xeon).", "r²SCAN relaxation, 128 runs (162 atoms): 103 to 1,247 s each on 16 vCPUs (AMD EPYC, Intel Xeon).", "HSE06 single point, 4 runs (162 atoms): 404 to 486 s each on 16 vCPUs (AMD EPYC)."]}